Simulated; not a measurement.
{"subject": "Diffusion of one Cu adatom on Cu(111) with a quarter monolayer of N", "series": ["Adatoms on Cu(111) with a quarter monolayer of N, in which the adatom changes", "Cu adatoms on Cu(111), with a quarter monolayer of an adsorbate, in which the adsorbate changes"], "substrate": "The cell has Cu₆₄N₄ and one adatom, in 10.07 × 10.07 Å at 60°, and is 22.9 Å high. It was cut from the fcc crystal (a = 3.561 Å in r²SCAN+rVV10), with close-packed rows along x, and its lowest 32 atoms are held. The added element's arrangement is a chosen model, p(2×2) and begun in the fcc hollows, and wasn't compared with others, such as mixed, clustered or misfitted ones. The clean slab was relaxed in each semilocal method, also from one random shake, which found nothing lower by over 0.02 eV. No other reconstruction was tried, whatever the real face does.", "method": {"r²SCAN+rVV10": "Plane-wave PAW in the DFT code, with a cutoff of 510 eV (the middle of a smooth one), 3 × 3 k-points centred on Γ, Gaussian smearing of 0.15 eV extrapolated to zero, and a dipole correction. Sites and saddles were run without spin, unless a test of each found a lower magnetic state. Each site and saddle is converged to 0.03 eV/Å on DFT's own forces, and each saddle's DFT curvature along its path is negative or nearly zero, unless a doubt says otherwise. Forces had an SCF tolerance of 1e-6 eV an atom, which is looser than the default. Each energy had the default, and the program's search for lower electronic states.", "PBEsol": "Converged in the same way at its own lattice constant (+0.1%), with a cutoff of 510 eV. Its points began at r²SCAN+rVV10's, and it had no search of its own for other sites or paths.", "RPBE": "Converged in the same way at its own lattice constant (+3.2%), with a cutoff of 510 eV. Its points began at r²SCAN+rVV10's, and it had no search of its own for other sites or paths.", "search": "The learned potential PET-MAD-S v1.6.0 and then PET-OMAD-S v1.0.0, corrected to this case's 12 r²SCAN+rVV10 points, proposed the structures. From 9 unlike places it found 5 sites and traced 13 paths between sites. Exchange with the surface's atoms isn't covered. Every energy here is DFT's, but which sites a saddle joins, and the stability of each point in other directions, rest on that corrected potential.", "left_out": "The energies have no zero-point or thermal part, and no spin–orbit coupling. The cell is neutral, and the surface has no defects but those named."}, "known_errors": ["No measurement on a strained, capped, alloyed or partly covered metal was compared. Against 87 measured barriers on flat faces, mostly of metals, r²SCAN+rVV10's median error is 26% (0.08 eV), more often too high than too low, which misses our mark of 20%. Between cases that share an adatom or a substrate and differ by over 0.1 eV, it has the right order in 169 of 186 pairs, with a mean error of 47% of the mean difference. The measurements have errors too, and those of different laboratories sometimes differ severalfold. On the 67 that all three have, the median errors are 25% in r²SCAN+rVV10, 26% in PBEsol and 19% in RPBE.", "Against 26 measured adsorption energies of metal atoms, nearly all on metals, r²SCAN+rVV10's median error is 26% (0.53 eV; always guessing the measured median gives 15%), and it binds too strongly in 21. That misses our mark of 10%.", "A harder search from other starts, begun on another potential, was made for 24 random cases of this sort. It changed none of 31 barriers by over 0.03 eV, and 2 more had a value in only one of the searches. Rearranged structures are only met by chance, and it met one over 0.1 eV below the usual search's lowest in 1 of those cases. In one its lowest site was 1.6 eV (20%) higher.", "In 15 random cases on flat metals, two more layers with a finer k-mesh and more vacuum changed barriers by a mean of 0.01 eV (2% of their mean size) and at most 0.03 eV, and adsorption energies by a mean of 0.04 eV (1% or less of their mean size) and at most 0.14 eV. In 1 case the larger cell gave no barrier. In one more the two cells' lowest sites were unlike structures, 2.8 eV apart.", "In 11 random cases on flat metals, a wider cell changed barriers by a mean of 0.01 eV (3% of their mean size) and at most 0.07 eV, and adsorption energies by a mean of 0.04 eV (1% of their mean size) and at most 0.11 eV. In one more the two cells' lowest sites were unlike structures, 1.1 eV apart."], "meanings": "An adsorption energy is from the clean slab and the free atom, and is negative where the atom binds. A barrier for hopping is the highest saddle on the lowest route that was found from the adatom's lowest site to a copy of it, less that site's energy. A structure counts as rearranged, and not as a site, if an atom of the slab has left its place, or if the adatom lies over 2 Å below where it would touch the slab from above (by covalent radii). The capping N isn't counted in that height, so a site may lie between the caps or under them. At a site the N may have moved to the next hollow, but not off the slab.", "energies_eV": {"barrier for hopping, in the easiest direction": {"r²SCAN+rVV10": 0.89, "PBEsol": 0.915, "RPBE": 0.704}, "adsorption energy": {"r²SCAN+rVV10": -4.189, "PBEsol": -4.099, "RPBE": -3.049}}, "agreement_between_methods": ["The barrier for hopping spans 0.211 eV among these 3 methods, or 25% of their mean size.", "The adsorption energy spans 1.140 eV among these 3 methods, or 30% of their mean size.", "They agree on the sign of each energy that more than one of them gives."], "rates_per_second": {"about": "At 25, 100, 250 and 400 °C, for crossing one copy of that saddle from the site that its barrier counts from, by transition-state theory with no tunnelling or recrossing. Every method takes r²SCAN+rVV10's prefactors, which treat the adatom alone, on a held slab, as a quantum harmonic oscillator. The prefactors haven't been checked against measurements, and an error of 0.1 eV in a barrier changes a rate 49-fold at 25 °C and 5.6-fold at 400 °C.", "hopping, in the easiest direction": {"prefactor": "7.7e12, 7.6e12, 7.4e12, 7.4e12 (from vibrations of 3.6, 6.0 and 8.5 THz at the site, and 3.4 and 7.3 THz across the saddle)", "r²SCAN+rVV10": "7.0e-3, 7.2e0, 2.0e4, 1.6e6", "PBEsol": "2.6e-3, 3.3e0, 1.1e4, 1.0e6", "RPBE": "9.7e0, 2.4e3, 1.2e6, 4.0e7", "fastest_over_slowest": "3.7e3, 7.1e2, 1.1e2, 38"}}, "routes_in_r²SCAN+rVV10": {"barrier for hopping, in the easiest direction": "Routes of this height span the whole plane. On the corrected potential one of them has 6 moves, of 0.7, 0.7, 2.3, 0.7, 0.7 and 1.4 Å, and advances by (5.0, 0.0) Å."}, "sites_and_saddles_in_r²SCAN+rVV10": {"lowest site": {"nearest_neighbours_A": "1 N at 1.86, 1 N at 1.87, 1 Cu at 2.34, 1 Cu at 2.36, 1 Cu at 2.77, 1 Cu at 2.78", "height_over_the_clean_slab's_outermost_atom_A": 0.73, "most_displaced_atom_of_the_slab": "N, by 1.58 Å, with its neighbours 1 Cu at 1.86, 1 Cu at 1.88, 1 Cu at 1.89, 1 Cu at 1.95 Å", "adatom's_Bader_charge_e": 0.67, "adatom's_Hirshfeld_moment_muB": 0.0, "change_in_the_work_function_eV": -0.49, "atoms_around_the_adatom_A": "Cu 0.00 0.00 0.00; N -1.20 1.31 -0.53; N 1.18 -1.34 -0.57; Cu 1.34 0.01 -1.92; Cu -1.39 -0.06 -1.91; Cu -0.01 2.18 -1.71; Cu -0.06 -2.21 -1.68; Cu -2.51 2.14 -1.61; Cu 2.47 -2.23 -1.61; Cu 2.46 2.16 -1.76; Cu -2.53 -2.26 -1.76; Cu -0.03 -0.76 -3.86; Cu 3.77 -0.03 -1.83"}, "saddle of the hop": {"energy_over_the_lowest_site_eV": 0.89, "place": "0.4 Å from the site atop an atom", "nearest_neighbours_A": "1 N at 1.86, 1 Cu at 2.27", "height_over_the_clean_slab's_outermost_atom_A": 0.92, "most_displaced_atom_of_the_slab": "Cu, by 0.30 Å", "adatom's_Bader_charge_e": 0.51, "adatom's_Hirshfeld_moment_muB": 0.0, "change_in_the_work_function_eV": -0.79, "adatom's_rough_share_of_the_motion_along_the_path": 0.94, "atoms_around_the_adatom_A": "Cu 0.00 0.00 0.00; N 0.00 -1.69 -0.79; Cu 0.00 -0.43 -2.23; Cu -1.21 1.68 -1.85; Cu 1.21 1.68 -1.85; Cu 2.52 -0.45 -2.02; Cu -2.52 -0.45 -2.02; Cu -1.27 -2.60 -1.84; Cu 1.27 -2.60 -1.84; N -2.52 2.47 -0.87; N 2.52 2.47 -0.87; Cu 0.00 1.06 -4.05"}, "other site 1": {"energy_over_the_lowest_site_eV": 0.623, "place": "a bridge", "nearest_neighbours_A": "1 N at 1.85, 1 Cu at 2.35, 1 Cu at 2.40, 1 Cu at 2.69", "height_over_the_clean_slab's_outermost_atom_A": 0.8, "most_displaced_atom_of_the_slab": "N, by 0.23 Å", "adatom's_Bader_charge_e": 0.51, "adatom's_Hirshfeld_moment_muB": 0.0, "change_in_the_work_function_eV": -0.69, "atoms_around_the_adatom_A": "Cu 0.00 0.00 0.00; N -1.71 -0.28 -0.64; Cu -0.63 -1.10 -1.97; Cu 0.65 1.22 -1.96; Cu 1.80 -1.00 -1.73; Cu -1.84 1.22 -1.76; N 3.11 -0.26 -0.71; Cu -3.12 -0.98 -1.69; Cu 0.64 -3.15 -1.82; Cu 3.15 1.23 -1.78; Cu -0.65 3.36 -1.80; Cu -0.62 0.46 -3.93; Cu -1.90 -3.20 -1.91"}}, "clean_surface": {"work_function_eV": {"r²SCAN+rVV10": 5.97, "PBEsol": 5.91, "RPBE": 5.65}, "top_layer's_d_band_centre_from_the_Fermi_level_eV": {"r²SCAN+rVV10": {"Cu": -2.98}}}, "free_atom": {"moment_muB": {"r²SCAN+rVV10": 1.0, "PBEsol": 1.0, "RPBE": 1.0}}, "run_times": ["r²SCAN+rVV10 relaxation of a bulk metal in the DFT code (1 atoms): 8 s on 8 vCPUs (AMD EPYC).", "r²SCAN+rVV10 relaxation of a clean slab (68 atoms): 504 s on 16 vCPUs (AMD EPYC).", "search for sites and paths on the learned potential PET-MAD-S v1.6.0 (69 atoms): 297 s on 8 vCPUs (Intel Xeon).", "r²SCAN+rVV10 single points that steer the search in the DFT code, 3 runs (69 atoms): 37 to 145 s each on 16 vCPUs (AMD EPYC).", "search for sites and paths on the learned potential PET-OMAD-S v1.0.0, corrected to the DFT points so far, 2 runs (69 atoms): 145 to 166 s each on 8 vCPUs (AMD EPYC).", "r²SCAN+rVV10 points that settle a minimum, and its search for lower states, in the DFT code, 2 runs (69 atoms): 397 to 496 s each on 16 vCPUs (AMD EPYC).", "r²SCAN+rVV10 points that settle a saddle, and its search for lower states, in the DFT code (69 atoms): 457 s on 16 vCPUs (AMD EPYC).", "r²SCAN+rVV10 single point of a clean slab, with the search for lower states, in the DFT code (68 atoms): 404 s on 16 vCPUs (AMD EPYC).", "r²SCAN+rVV10 states of a free atom in the DFT code (1 atoms): 30 s on 8 vCPUs (AMD EPYC).", "r²SCAN+rVV10 single points for the adatom's vibrations in the DFT code, 2 runs (69 atoms): 186 to 256 s each on 16 vCPUs (AMD EPYC).", "PBEsol relaxation of a bulk metal in the DFT code (1 atoms): 7 s on 8 vCPUs (AMD EPYC).", "PBEsol relaxation of a clean slab, 2 runs (68 atoms): 18 to 267 s each on 16 vCPUs (AMD EPYC).", "PBEsol single point of a clean slab, with the search for lower states, in the DFT code (68 atoms): 229 s on 16 vCPUs (AMD EPYC).", "PBEsol states of a free atom in the DFT code (1 atoms): 11 s on 8 vCPUs (AMD EPYC).", "PBEsol points that settle a minimum, and its search for lower states, in the DFT code (69 atoms): 194 s on 16 vCPUs (AMD EPYC).", "PBEsol points that settle a saddle, and its search for lower states, in the DFT code (69 atoms): 227 s on 16 vCPUs (AMD EPYC).", "RPBE relaxation of a bulk metal in the DFT code (1 atoms): 6 s on 8 vCPUs (AMD EPYC).", "RPBE relaxation of a clean slab, 2 runs (68 atoms): 33 to 232 s each on 16 vCPUs (AMD EPYC).", "RPBE single point of a clean slab, with the search for lower states, in the DFT code (68 atoms): 270 s on 16 vCPUs (AMD EPYC).", "RPBE states of a free atom in the DFT code (1 atoms): 12 s on 8 vCPUs (AMD EPYC).", "RPBE points that settle a minimum, and its search for lower states, in the DFT code (69 atoms): 213 s on 16 vCPUs (AMD EPYC).", "RPBE points that settle a saddle, and its search for lower states, in the DFT code (69 atoms): 303 s on 16 vCPUs (AMD EPYC)."]}